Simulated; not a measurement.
{"material": "amorphous Si₀.₉Ba₀.₁O₁.₃₈N₀.₃₅ on GaN", "family": "amorphous insulators on GaN and silicon carbide", "design": {"channel": "GaN", "host": "Si", "guest": "Ba", "share": 0.1, "nitrogen": 0.2}, "what": "one periodic stack of amorphous Si₀.₉Ba₀.₁O₁.₃₈N₀.₃₅ and GaN(0001), with two interfaces", "formula": "Ba5Ga120H18N138O71Si42", "method": "Quenched from the melt with the learned potential PET-MAD, and partly relaxed in r²SCAN with the channel's inner planes held. The barriers use this stack's line-up, HSE06 edges for the channel, and dielectric-dependent PBE0 edges for the vibrating glass. The channel is two mirrored halves, whose backs are capped with hydrogen and face each other across a gap.", "check_against_measurements": {"summary": "Barriers for holes were compared with 18 photoemission values from three groups, mostly of simple oxides on GaN. A change of insulator within one group's values was 0.63 eV off, against 1.03 eV for predicting no change, but among the metal oxides alone it was hardly better than predicting no change. Barriers for electrons failed the same check (1.6 eV off, no better than no change), and oxynitrides, the interface's own dipole and the other properties are unchecked.", "properties": {"barrier for holes": {"bar": "missed, with an error in a change of 0.63 eV, where 0.5 was allowed and predicting no change gives 1.03", "least_change_taken_as_resolved": "0.65 eV"}}, "failed": {"barrier for electrons": "an error in a change of 1.63 eV, against a bar of 0.50 and 1.60 for predicting no change"}}, "known_limit": "Against 12 measured cases on GaN and SiC, ten of this method's conduction edges were within about 0.8 eV, as often high as low. MgO's was about 3 eV too low, and that of an oxide of Al and Ti 1.5 eV too high. So a change in the barrier for electrons between insulators was no better than predicting none.", "caveats": ["By our own rule, a cell is partly crystallised if its cations' strongest Bragg peak is over half a perfect crystal's. Glassy ones have 0.15 to 0.4 of it, and some lie between.", "The hybrid's gaps of these glasses can miss those of real films by about 2 eV either way. Silica's is 9.9 eV against a measured 8.9 (Afanas'ev and Stesmans, 2000), and MgO's barriers on GaN are 2.3 eV for holes and 0.1 for electrons, against a measured 1.2 and 2.8 (Supardan and colleagues, 2019)."], "against_photoemission": "This very pair wasn't compared. In the check's SiO₂ on GaN, the barrier for holes is within 0.1 eV of the median of 2 series of measurements (whose values span 1.2 eV). Nitrogen moves the valence edge, and this design may miss by another amount.", "quench_ps": 13.8, "partly_crystallised": false, "strongest_bragg_peak_of_the_cations": 0.163, "barriers_ev": {"electrons": 4.149, "holes": -0.172}, "r2scan_gap_at_one_k_point_ev": 0.143, "largest_force_left_ev_angstrom": 0.064, "structure_from_learned_potential": {"lattice_angstrom": [[9.567, 5.524, 0.0], [-9.567, 5.524, 0.0], [0.0, 0.0, 47.795]], "sites_fractional": [["Ga", 0.0024, 0.5018, 0.5821], ["Ga", 0.166, 0.8331, 0.5884], ["Ga", 0.9976, 0.9995, 0.5873], ["Ga", 0.17, 0.3346, 0.581], ["Ga", 0.3414, 0.6736, 0.5915], ["Ga", 0.3383, 0.1697, 0.5876], ["Ga", 0.5108, 0.5031, 0.5865], ["Ga", 0.6688, 0.8385, 0.5873], ["Ga", 0.5, 0.9992, 0.5864], ["Ga", 0.6726, 0.3326, 0.5854], ["Ga", 0.8384, 0.6658, 0.5902], ["Ga", 0.8345, 0.1639, 0.5814], ["N", 0.1752, 0.6702, 0.5747], ["N", 0.3321, 0.0017, 0.5746], ["N", 0.1695, 0.1662, 0.5746], ["N", 0.3403, 0.5036, 0.5759], ["N", 0.4998, 0.8315, 0.5731], ["N", 0.5044, 0.3352, 0.5739], ["N", 0.6722, 0.6705, 0.5756], ["N", 0.8348, 0.9978, 0.5714], ["N", 0.6657, 0.1632, 0.5718], ["N", 0.8335, 0.5032, 0.5721], ["N", 0.9996, 0.8337, 0.5746], ["N", 0.0045, 0.3314, 0.5706], ["Ga", 0.1699, 0.669, 0.5331], ["Ga", 0.3329, 0.9997, 0.5332], ["Ga", 0.1666, 0.1646, 0.5324], ["Ga", 0.3359, 0.5032, 0.5327], ["Ga", 0.5, 0.8329, 0.5329], ["Ga", 0.5005, 0.3334, 0.5326], ["Ga", 0.6689, 0.6682, 0.5334], ["Ga", 0.8332, 0.9985, 0.5315], ["Ga", 0.6652, 0.1657, 0.5315], ["Ga", 0.8324, 0.5011, 0.532], ["Ga", 0.9994, 0.8325, 0.5335], ["Ga", 1.0, 0.3331, 0.5303], ["N", 0.0, 0.5, 0.5193], ["N", 0.1667, 0.8333, 0.5193], ["N", 0.0, 0.0, 0.5193], ["N", 0.1667, 0.3333, 0.5193], ["N", 0.3333, 0.6667, 0.5193], ["N", 0.3333, 0.1667, 0.5193], ["N", 0.5, 0.5, 0.5193], ["N", 0.6667, 0.8333, 0.5193], ["N", 0.5, 0.0, 0.5193], ["N", 0.6667, 0.3333, 0.5193], ["N", 0.8333, 0.6667, 0.5193], ["N", 0.8333, 0.1667, 0.5193], ["Ga", 0.0, 0.5, 0.4784], ["Ga", 0.1667, 0.8333, 0.4784], ["Ga", 0.0, 0.0, 0.4784], ["Ga", 0.1667, 0.3333, 0.4784], ["Ga", 0.3333, 0.6667, 0.4784], ["Ga", 0.3333, 0.1667, 0.4784], ["Ga", 0.5, 0.5, 0.4784], ["Ga", 0.6667, 0.8333, 0.4784], ["Ga", 0.5, 0.0, 0.4784], ["Ga", 0.6667, 0.3333, 0.4784], ["Ga", 0.8333, 0.6667, 0.4784], ["Ga", 0.8333, 0.1667, 0.4784], ["N", 0.1667, 0.6667, 0.465], ["N", 0.3333, 1.0, 0.465], ["N", 0.1667, 0.1667, 0.465], ["N", 0.3333, 0.5, 0.465], ["N", 0.5, 0.8333, 0.465], ["N", 0.5, 0.3333, 0.465], ["N", 0.6667, 0.6667, 0.465], ["N", 0.8333, 1.0, 0.465], ["N", 0.6667, 0.1667, 0.465], ["N", 0.8333, 0.5, 0.465], ["N", 0.0, 0.8333, 0.465], ["N", 1.0, 0.3333, 0.465], ["Ga", 0.1667, 0.6667, 0.424], ["Ga", 0.3333, 1.0, 0.424], ["Ga", 0.1667, 0.1667, 0.424], ["Ga", 0.3333, 0.5, 0.424], ["Ga", 0.5, 0.8333, 0.424], ["Ga", 0.5, 0.3333, 0.424], ["Ga", 0.6667, 0.6667, 0.424], ["Ga", 0.8333, 1.0, 0.424], ["Ga", 0.6667, 0.1667, 0.424], ["Ga", 0.8333, 0.5, 0.424], ["Ga", 0.0, 0.8333, 0.424], ["Ga", 1.0, 0.3333, 0.424], ["N", 0.0, 0.5, 0.4106], ["N", 0.1667, 0.8333, 0.4106], ["N", 0.0, 0.0, 0.4106], ["N", 0.1667, 0.3333, 0.4106], ["N", 0.3333, 0.6667, 0.4106], ["N", 0.3333, 0.1667, 0.4106], ["N", 0.5, 0.5, 0.4106], ["N", 0.6667, 0.8333, 0.4106], ["N", 0.5, 0.0, 0.4106], ["N", 0.6667, 0.3333, 0.4106], ["N", 0.8333, 0.6667, 0.4106], ["N", 0.8333, 0.1667, 0.4106], ["Ga", 0.0, 0.5, 0.3697], ["Ga", 0.1667, 0.8333, 0.3697], ["Ga", 0.0, 0.0, 0.3697], ["Ga", 0.1667, 0.3333, 0.3697], ["Ga", 0.3333, 0.6667, 0.3697], ["Ga", 0.3333, 0.1667, 0.3697], ["Ga", 0.5, 0.5, 0.3697], ["Ga", 0.6667, 0.8333, 0.3697], ["Ga", 0.5, 0.0, 0.3697], ["Ga", 0.6667, 0.3333, 0.3697], ["Ga", 0.8333, 0.6667, 0.3697], ["Ga", 0.8333, 0.1667, 0.3697], ["N", 0.1667, 0.6667, 0.3563], ["N", 0.3333, 1.0, 0.3563], ["N", 0.1667, 0.1667, 0.3563], ["N", 0.3333, 0.5, 0.3563], ["N", 0.5, 0.8333, 0.3563], ["N", 0.5, 0.3333, 0.3563], ["N", 0.6667, 0.6667, 0.3563], ["N", 0.8333, 1.0, 0.3563], ["N", 0.6667, 0.1667, 0.3563], ["N", 0.8333, 0.5, 0.3563], ["N", 0.0, 0.8333, 0.3563], ["N", 1.0, 0.3333, 0.3563], ["H", 0.3333, 1.0, 0.3349], ["H", 0.1667, 0.1667, 0.3349], ["H", 0.3333, 0.5, 0.3349], ["H", 0.5, 0.8333, 0.3349], ["H", 0.6667, 0.6667, 0.3349], ["H", 0.6667, 0.1667, 0.3349], ["H", 0.8333, 0.5, 0.3349], ["H", 0.0, 0.8333, 0.3349], ["H", 1.0, 0.3333, 0.3349], ["Ga", 0.0106, 0.5013, 0.0014], ["Ga", 0.1627, 0.8316, 0.0011], ["Ga", 0.9993, 0.9976, 0.9968], ["Ga", 0.1724, 0.3336, 0.0038], ["Ga", 0.3376, 0.6689, 0.0024], ["Ga", 0.3398, 0.169, 0.0022], ["Ga", 0.5044, 0.5011, 0.0043], ["Ga", 0.6692, 0.8309, 0.0024], ["Ga", 0.5172, 0.0015, 0.9988], ["Ga", 0.6749, 0.3443, 0.9907], ["Ga", 0.839, 0.6701, 0.0017], ["Ga", 0.8532, 0.1722, 0.9979], ["N", 0.1717, 0.6718, 0.0146], ["N", 0.3424, 0.9987, 0.0107], ["N", 0.1672, 0.1627, 0.0131], ["N", 0.3375, 0.5019, 0.0159], ["N", 0.5052, 0.8344, 0.0141], ["N", 0.5107, 0.3337, 0.013], ["N", 0.6716, 0.6693, 0.0158], ["N", 0.8348, 0.9989, 0.0125], ["N", 0.6806, 0.177, 0.0084], ["N", 0.8383, 0.4989, 0.0111], ["N", 0.003, 0.8388, 0.0149], ["N", 0.0064, 0.3339, 0.0156], ["Ga", 0.1667, 0.6672, 0.055], ["Ga", 0.3346, 0.9989, 0.0537], ["Ga", 0.1655, 0.1649, 0.0544], ["Ga", 0.3337, 0.5004, 0.0559], ["Ga", 0.5007, 0.8338, 0.055], ["Ga", 0.5031, 0.3332, 0.0541], ["Ga", 0.6679, 0.6677, 0.0557], ["Ga", 0.8346, 0.0006, 0.0539], ["Ga", 0.6699, 0.1704, 0.0521], ["Ga", 0.8326, 0.4984, 0.0531], ["Ga", 0.0001, 0.8346, 0.0548], ["Ga", 0.0, 0.333, 0.0554], ["N", 0.0, 0.5, 0.0677], ["N", 0.1667, 0.8333, 0.0677], ["N", 0.0, 0.0, 0.0677], ["N", 0.1667, 0.3333, 0.0677], ["N", 0.3333, 0.6667, 0.0677], ["N", 0.3333, 0.1667, 0.0677], ["N", 0.5, 0.5, 0.0677], ["N", 0.6667, 0.8333, 0.0677], ["N", 0.5, 0.0, 0.0677], ["N", 0.6667, 0.3333, 0.0677], ["N", 0.8333, 0.6667, 0.0677], ["N", 0.8333, 0.1667, 0.0677], ["Ga", 0.0, 0.5, 0.1087], ["Ga", 0.1667, 0.8333, 0.1087], ["Ga", 0.0, 0.0, 0.1087], ["Ga", 0.1667, 0.3333, 0.1087], ["Ga", 0.3333, 0.6667, 0.1087], ["Ga", 0.3333, 0.1667, 0.1087], ["Ga", 0.5, 0.5, 0.1087], ["Ga", 0.6667, 0.8333, 0.1087], ["Ga", 0.5, 0.0, 0.1087], ["Ga", 0.6667, 0.3333, 0.1087], ["Ga", 0.8333, 0.6667, 0.1087], ["Ga", 0.8333, 0.1667, 0.1087], ["N", 0.1667, 0.6667, 0.1221], ["N", 0.3333, 1.0, 0.1221], ["N", 0.1667, 0.1667, 0.1221], ["N", 0.3333, 0.5, 0.1221], ["N", 0.5, 0.8333, 0.1221], ["N", 0.5, 0.3333, 0.1221], ["N", 0.6667, 0.6667, 0.1221], ["N", 0.8333, 1.0, 0.1221], ["N", 0.6667, 0.1667, 0.1221], ["N", 0.8333, 0.5, 0.1221], ["N", 0.0, 0.8333, 0.1221], ["N", 1.0, 0.3333, 0.1221], ["Ga", 0.1667, 0.6667, 0.163], ["Ga", 0.3333, 1.0, 0.163], ["Ga", 0.1667, 0.1667, 0.163], ["Ga", 0.3333, 0.5, 0.163], ["Ga", 0.5, 0.8333, 0.163], ["Ga", 0.5, 0.3333, 0.163], ["Ga", 0.6667, 0.6667, 0.163], ["Ga", 0.8333, 1.0, 0.163], ["Ga", 0.6667, 0.1667, 0.163], ["Ga", 0.8333, 0.5, 0.163], ["Ga", 0.0, 0.8333, 0.163], ["Ga", 1.0, 0.3333, 0.163], ["N", 0.0, 0.5, 0.1764], ["N", 0.1667, 0.8333, 0.1764], ["N", 0.0, 0.0, 0.1764], ["N", 0.1667, 0.3333, 0.1764], ["N", 0.3333, 0.6667, 0.1764], ["N", 0.3333, 0.1667, 0.1764], ["N", 0.5, 0.5, 0.1764], ["N", 0.6667, 0.8333, 0.1764], ["N", 0.5, 0.0, 0.1764], ["N", 0.6667, 0.3333, 0.1764], ["N", 0.8333, 0.6667, 0.1764], ["N", 0.8333, 0.1667, 0.1764], ["Ga", 0.0, 0.5, 0.2174], ["Ga", 0.1667, 0.8333, 0.2174], ["Ga", 0.0, 0.0, 0.2174], ["Ga", 0.1667, 0.3333, 0.2174], ["Ga", 0.3333, 0.6667, 0.2174], ["Ga", 0.3333, 0.1667, 0.2174], ["Ga", 0.5, 0.5, 0.2174], ["Ga", 0.6667, 0.8333, 0.2174], ["Ga", 0.5, 0.0, 0.2174], ["Ga", 0.6667, 0.3333, 0.2174], ["Ga", 0.8333, 0.6667, 0.2174], ["Ga", 0.8333, 0.1667, 0.2174], ["N", 0.1667, 0.6667, 0.2308], ["N", 0.3333, 1.0, 0.2308], ["N", 0.1667, 0.1667, 0.2308], ["N", 0.3333, 0.5, 0.2308], ["N", 0.5, 0.8333, 0.2308], ["N", 0.5, 0.3333, 0.2308], ["N", 0.6667, 0.6667, 0.2308], ["N", 0.8333, 1.0, 0.2308], ["N", 0.6667, 0.1667, 0.2308], ["N", 0.8333, 0.5, 0.2308], ["N", 0.0, 0.8333, 0.2308], ["N", 1.0, 0.3333, 0.2308], ["H", 0.3333, 1.0, 0.2521], ["H", 0.1667, 0.1667, 0.2521], ["H", 0.3333, 0.5, 0.2521], ["H", 0.5, 0.8333, 0.2521], ["H", 0.6667, 0.6667, 0.2521], ["H", 0.6667, 0.1667, 0.2521], ["H", 0.8333, 0.5, 0.2521], ["H", 0.0, 0.8333, 0.2521], ["H", 1.0, 0.3333, 0.2521], ["O", 0.2993, 0.2138, 0.8045], ["O", 0.643, 0.2619, 0.843], ["O", 0.068, 0.5361, 0.7617], ["Si", 0.6177, 0.5164, 0.7864], ["Si", 0.1646, 0.845, 0.7925], ["O", 0.3359, 0.6526, 0.964], ["O", 0.3642, 0.6308, 0.8723], ["O", 0.5469, 0.6989, 0.7207], ["O", 0.209, 0.7055, 0.9063], ["N", 0.7404, 0.2175, 0.8973], ["Si", 0.98, 0.8216, 0.9482], ["Si", 0.3136, 0.5472, 0.6528], ["O", 0.9689, 0.0232, 0.6243], ["O", 0.9728, 0.4487, 0.6175], ["Si", 0.6672, 0.669, 0.7085], ["Si", 0.3879, 0.2952, 0.7767], ["Si", 0.3641, 0.7559, 0.8882], ["N", 0.4488, 0.4657, 0.7843], ["Si", 0.9987, 0.816, 0.7079], ["O", 0.3242, 0.0708, 0.8407], ["O", 0.4564, 0.7964, 0.9182], ["O", 0.6807, 0.6695, 0.6737], ["O", 0.9424, 0.4829, 0.9187], ["O", 0.841, 0.1708, 0.6217], ["Si", 0.5988, 0.4338, 0.9238], ["Si", 0.6262, 0.2537, 0.8781], ["Si", 0.0944, 0.5414, 0.9045], ["N", 0.7597, 0.9355, 0.7691], ["O", 0.284, 0.8155, 0.8024], ["O", 0.1373, 0.8244, 0.6263], ["Si", 0.1031, 0.5994, 0.7289], ["Si", 0.0302, 0.583, 0.8505], ["Si", 0.6237, 0.2567, 0.7479], ["O", 0.3829, 0.5769, 0.6831], ["Si", 0.8332, 0.0219, 0.6365], ["Si", 0.3373, 0.0081, 0.8702], ["O", 0.9539, 0.1901, 0.9649], ["Si", 0.3064, 0.2888, 0.9454], ["O", 0.6991, 0.4461, 0.6727], ["O", 0.0741, 0.491, 0.872], ["O", 0.5666, 0.4803, 0.6302], ["Ba", 0.5208, 0.9883, 0.8182], ["O", 0.9307, 0.8872, 0.8722], ["O", 0.8807, 0.3405, 0.6632], ["Si", 0.84, 0.3191, 0.6312], ["O", 0.4352, 0.3123, 0.6756], ["O", 0.5559, 0.7831, 0.8084], ["Si", 0.4172, 0.3468, 0.6432], ["N", 0.0145, 0.8358, 0.6738], ["O", 0.5504, 0.9753, 0.9604], ["O", 0.989, 0.7909, 0.9155], ["O", 0.1317, 0.9756, 0.7169], ["O", 0.1992, 0.9749, 0.8888], ["O", 0.7846, 0.3678, 0.7389], ["O", 0.8337, 0.4174, 0.7972], ["Si", 0.7412, 0.0503, 0.7488], ["O", 0.6491, 0.6022, 0.9207], ["O", 0.3583, 0.2022, 0.6263], ["N", 0.5605, 0.3253, 0.7714], ["Si", 0.0237, 0.4757, 0.673], ["Si", 0.7094, 0.8268, 0.7992], ["O", 0.343, 0.1904, 0.9638], ["Si", 0.8011, 0.1001, 0.8963], ["N", 0.8331, 0.7782, 0.7226], ["Si", 0.867, 0.3049, 0.7211], ["O", 0.0433, 0.7054, 0.7226], ["O", 0.558, 0.9361, 0.6714], ["N", 0.4024, 0.9027, 0.8709], ["Si", 0.0058, 0.7335, 0.648], ["O", 0.5409, 0.5225, 0.9669], ["Si", 0.704, 0.0342, 0.6894], ["N", 0.0127, 0.45, 0.7084], ["O", 0.0665, 0.4812, 0.9666], ["N", 0.0893, 0.1247, 0.843], ["O", 0.2713, 0.6789, 0.7203], ["O", 0.0378, 0.6198, 0.6633], ["O", 0.8251, 0.9072, 0.8236], ["O", 0.7112, 0.971, 0.9176], ["Si", 0.8369, 0.8377, 0.7565], ["O", 0.3036, 0.4804, 0.7386], ["O", 0.8876, 0.1979, 0.7418], ["O", 0.178, 0.4705, 0.9203], ["Si", 0.0042, 0.1232, 0.9403], ["Si", 0.9238, 0.9973, 0.8502], ["Ba", 0.2973, 0.0029, 0.6699], ["Si", 0.197, 0.0874, 0.8254], ["N", 0.6768, 0.3642, 0.948], ["N", 0.7337, 0.7, 0.7799], ["O", 0.115, 0.9375, 0.81], ["O", 0.6288, 0.1096, 0.757], ["O", 0.5428, 0.24, 0.7163], ["N", 0.8284, 0.6984, 0.9634], ["Si", 0.7774, 0.366, 0.9186], ["Si", 0.2093, 0.5058, 0.9536], ["O", 0.6398, 0.7938, 0.9589], ["O", 0.4616, 0.1535, 0.8857], ["N", 0.6748, 0.4037, 0.8959], ["N", 0.6769, 0.8878, 0.6255], ["O", 0.4262, 0.3611, 0.9215], ["Si", 0.5845, 0.8827, 0.9387], ["Si", 0.5747, 0.3736, 0.6968], ["O", 0.2753, 0.1895, 0.7522], ["O", 0.1671, 0.2001, 0.9275], ["O", 0.8613, 0.4856, 0.8497], ["O", 0.69, 0.9636, 0.7193], ["Si", 0.7469, 0.4122, 0.8262], ["Ba", 0.254, 0.3691, 0.8742], ["Si", 0.3725, 0.6004, 0.717], ["O", 0.8299, 0.0442, 0.6698], ["O", 0.2289, 0.9356, 0.7634], ["Si", 0.992, 0.5478, 0.7906], ["O", 0.0111, 0.7013, 0.7874], ["O", 0.746, 0.1917, 0.6991], ["O", 0.6927, 0.3019, 0.6224], ["Ba", 0.3183, 0.595, 0.7897], ["O", 0.1148, 0.8192, 0.9632], ["O", 0.0782, 0.5497, 0.819], ["Si", 0.0384, 0.8357, 0.8827], ["Si", 0.6691, 0.6592, 0.9524], ["Si", 0.7089, 0.5709, 0.652], ["O", 0.6663, 0.4936, 0.8178], ["O", 0.4718, 0.966, 0.6241], ["Si", 0.1623, 0.023, 0.7498], ["O", 0.9521, 0.1606, 0.911], ["O", 0.3186, 0.4136, 0.6374], ["O", 0.2533, 0.3842, 0.9643], ["O", 0.0025, 0.9538, 0.7615], ["N", 0.0659, 0.7369, 0.8609], ["Ba", 0.3353, 0.9708, 0.9343], ["O", 0.605, 0.5029, 0.7168], ["N", 0.9904, 0.9784, 0.9561], ["Si", 0.5224, 0.8652, 0.6391], ["N", 0.8467, 0.6515, 0.6301], ["O", 0.1491, 0.4682, 0.658], ["O", 0.8212, 0.0548, 0.8649], ["N", 0.389, 0.6926, 0.6316]]}, "structure_after_r2scan": {"lattice_angstrom": [[9.567, 5.524, 0.0], [-9.567, 5.524, 0.0], [0.0, 0.0, 47.795]], "sites_fractional": [["Ga", 0.9961, 0.4993, 0.5826], ["Ga", 0.1591, 0.8312, 0.5896], ["Ga", 0.9912, 0.9975, 0.588], ["Ga", 0.1671, 0.3333, 0.5829], ["Ga", 0.336, 0.6715, 0.5914], ["Ga", 0.3325, 0.1669, 0.5876], ["Ga", 0.5055, 0.5012, 0.5873], ["Ga", 0.6625, 0.8367, 0.5876], ["Ga", 0.4947, 0.997, 0.5867], ["Ga", 0.666, 0.3306, 0.5852], ["Ga", 0.8305, 0.6632, 0.5905], ["Ga", 0.8304, 0.163, 0.5821], ["N", 0.1687, 0.6683, 0.5751], ["N", 0.3264, 0.9988, 0.5747], ["N", 0.1636, 0.164, 0.5746], ["N", 0.336, 0.5021, 0.5756], ["N", 0.4945, 0.8298, 0.573], ["N", 0.4986, 0.3333, 0.5737], ["N", 0.6663, 0.6687, 0.5754], ["N", 0.8297, 0.9968, 0.5717], ["N", 0.6615, 0.1614, 0.5718], ["N", 0.8278, 0.5016, 0.572], ["N", 0.9937, 0.832, 0.5748], ["N", 0.0018, 0.3302, 0.5713], ["Ga", 0.1692, 0.669, 0.5336], ["Ga", 0.332, 0.9992, 0.5335], ["Ga", 0.1658, 0.1648, 0.5328], ["Ga", 0.3352, 0.5026, 0.5331], ["Ga", 0.4994, 0.8328, 0.533], ["Ga", 0.4999, 0.3334, 0.5327], ["Ga", 0.668, 0.6677, 0.5337], ["Ga", 0.8327, 0.9984, 0.5319], ["Ga", 0.6648, 0.1654, 0.5318], ["Ga", 0.8317, 0.5011, 0.5321], ["Ga", 0.9987, 0.8324, 0.5338], ["Ga", 0.0001, 0.333, 0.531], ["N", 0.0, 0.5, 0.5193], ["N", 0.1667, 0.8333, 0.5193], ["N", 0.0, 0.0, 0.5193], ["N", 0.1667, 0.3333, 0.5193], ["N", 0.3333, 0.6667, 0.5193], ["N", 0.3333, 0.1667, 0.5193], ["N", 0.5, 0.5, 0.5193], ["N", 0.6667, 0.8333, 0.5193], ["N", 0.5, 0.0, 0.5193], ["N", 0.6667, 0.3333, 0.5193], ["N", 0.8333, 0.6667, 0.5193], ["N", 0.8333, 0.1667, 0.5193], ["Ga", 0.0, 0.5, 0.4784], ["Ga", 0.1667, 0.8333, 0.4784], ["Ga", 0.0, 0.0, 0.4784], ["Ga", 0.1667, 0.3333, 0.4784], ["Ga", 0.3333, 0.6667, 0.4784], ["Ga", 0.3333, 0.1667, 0.4784], ["Ga", 0.5, 0.5, 0.4784], ["Ga", 0.6667, 0.8333, 0.4784], ["Ga", 0.5, 0.0, 0.4784], ["Ga", 0.6667, 0.3333, 0.4784], ["Ga", 0.8333, 0.6667, 0.4784], ["Ga", 0.8333, 0.1667, 0.4784], ["N", 0.1667, 0.6667, 0.465], ["N", 0.3333, 1.0, 0.465], ["N", 0.1667, 0.1667, 0.465], ["N", 0.3333, 0.5, 0.465], ["N", 0.5, 0.8333, 0.465], ["N", 0.5, 0.3333, 0.465], ["N", 0.6667, 0.6667, 0.465], ["N", 0.8333, 1.0, 0.465], ["N", 0.6667, 0.1667, 0.465], ["N", 0.8333, 0.5, 0.465], ["N", 0.0, 0.8333, 0.465], ["N", 1.0, 0.3333, 0.465], ["Ga", 0.1667, 0.6667, 0.424], ["Ga", 0.3333, 1.0, 0.424], ["Ga", 0.1667, 0.1667, 0.424], ["Ga", 0.3333, 0.5, 0.424], ["Ga", 0.5, 0.8333, 0.424], ["Ga", 0.5, 0.3333, 0.424], ["Ga", 0.6667, 0.6667, 0.424], ["Ga", 0.8333, 1.0, 0.424], ["Ga", 0.6667, 0.1667, 0.424], ["Ga", 0.8333, 0.5, 0.424], ["Ga", 0.0, 0.8333, 0.424], ["Ga", 1.0, 0.3333, 0.424], ["N", 0.0, 0.5, 0.4106], ["N", 0.1667, 0.8333, 0.4106], ["N", 0.0, 0.0, 0.4106], ["N", 0.1667, 0.3333, 0.4106], ["N", 0.3333, 0.6667, 0.4106], ["N", 0.3333, 0.1667, 0.4106], ["N", 0.5, 0.5, 0.4106], ["N", 0.6667, 0.8333, 0.4106], ["N", 0.5, 0.0, 0.4106], ["N", 0.6667, 0.3333, 0.4106], ["N", 0.8333, 0.6667, 0.4106], ["N", 0.8333, 0.1667, 0.4106], ["Ga", 0.0, 0.5, 0.3697], ["Ga", 0.1667, 0.8333, 0.3697], ["Ga", 0.0, 0.0, 0.3697], ["Ga", 0.1667, 0.3333, 0.3697], ["Ga", 0.3333, 0.6667, 0.3697], ["Ga", 0.3333, 0.1667, 0.3697], ["Ga", 0.5, 0.5, 0.3697], ["Ga", 0.6667, 0.8333, 0.3697], ["Ga", 0.5, 0.0, 0.3697], ["Ga", 0.6667, 0.3333, 0.3697], ["Ga", 0.8333, 0.6667, 0.3697], ["Ga", 0.8333, 0.1667, 0.3697], ["N", 0.1667, 0.6667, 0.3563], ["N", 0.3333, 1.0, 0.3563], ["N", 0.1667, 0.1667, 0.3563], ["N", 0.3333, 0.5, 0.3563], ["N", 0.5, 0.8333, 0.3563], ["N", 0.5, 0.3333, 0.3563], ["N", 0.6667, 0.6667, 0.3563], ["N", 0.8333, 1.0, 0.3563], ["N", 0.6667, 0.1667, 0.3563], ["N", 0.8333, 0.5, 0.3563], ["N", 0.0, 0.8333, 0.3563], ["N", 1.0, 0.3333, 0.3563], ["H", 0.3333, 1.0, 0.3349], ["H", 0.1667, 0.1667, 0.3349], ["H", 0.3333, 0.5, 0.3349], ["H", 0.5, 0.8333, 0.3349], ["H", 0.6667, 0.6667, 0.3349], ["H", 0.6667, 0.1667, 0.3349], ["H", 0.8333, 0.5, 0.3349], ["H", 0.0, 0.8333, 0.3349], ["H", 1.0, 0.3333, 0.3349], ["Ga", 0.0084, 0.5014, 0.0014], ["Ga", 0.1603, 0.8317, 0.0008], ["Ga", 0.9973, 0.9979, 0.9967], ["Ga", 0.166, 0.3315, 0.0022], ["Ga", 0.3348, 0.6673, 0.0018], ["Ga", 0.3371, 0.1695, 0.0017], ["Ga", 0.5012, 0.5003, 0.0041], ["Ga", 0.6662, 0.83, 0.002], ["Ga", 0.513, 0.0002, 0.9987], ["Ga", 0.6722, 0.3448, 0.9904], ["Ga", 0.8367, 0.6707, 0.0017], ["Ga", 0.8509, 0.1722, 0.9985], ["N", 0.1704, 0.6724, 0.0145], ["N", 0.34, 0.9992, 0.0109], ["N", 0.1651, 0.1635, 0.0131], ["N", 0.3334, 0.4998, 0.0154], ["N", 0.5025, 0.8332, 0.0141], ["N", 0.5086, 0.3335, 0.013], ["N", 0.6689, 0.6689, 0.0159], ["N", 0.8322, 0.9979, 0.0126], ["N", 0.6778, 0.1758, 0.0085], ["N", 0.8364, 0.4993, 0.0111], ["N", 0.0012, 0.8391, 0.015], ["N", 0.0038, 0.3344, 0.0159], ["Ga", 0.1667, 0.6674, 0.0547], ["Ga", 0.3344, 0.9991, 0.0534], ["Ga", 0.1653, 0.1654, 0.054], ["Ga", 0.333, 0.4999, 0.0553], ["Ga", 0.5003, 0.8334, 0.0547], ["Ga", 0.5029, 0.3331, 0.0538], ["Ga", 0.6675, 0.6677, 0.0556], ["Ga", 0.8341, 0.0002, 0.0537], ["Ga", 0.6696, 0.1703, 0.0519], ["Ga", 0.8324, 0.4984, 0.0529], ["Ga", 0.9999, 0.8347, 0.0547], ["Ga", 0.0002, 0.3332, 0.0554], ["N", 0.0, 0.5, 0.0677], ["N", 0.1667, 0.8333, 0.0677], ["N", 0.0, 0.0, 0.0677], ["N", 0.1667, 0.3333, 0.0677], ["N", 0.3333, 0.6667, 0.0677], ["N", 0.3333, 0.1667, 0.0677], ["N", 0.5, 0.5, 0.0677], ["N", 0.6667, 0.8333, 0.0677], ["N", 0.5, 0.0, 0.0677], ["N", 0.6667, 0.3333, 0.0677], ["N", 0.8333, 0.6667, 0.0677], ["N", 0.8333, 0.1667, 0.0677], ["Ga", 0.0, 0.5, 0.1087], ["Ga", 0.1667, 0.8333, 0.1087], ["Ga", 0.0, 0.0, 0.1087], ["Ga", 0.1667, 0.3333, 0.1087], ["Ga", 0.3333, 0.6667, 0.1087], ["Ga", 0.3333, 0.1667, 0.1087], ["Ga", 0.5, 0.5, 0.1087], ["Ga", 0.6667, 0.8333, 0.1087], ["Ga", 0.5, 0.0, 0.1087], ["Ga", 0.6667, 0.3333, 0.1087], ["Ga", 0.8333, 0.6667, 0.1087], ["Ga", 0.8333, 0.1667, 0.1087], ["N", 0.1667, 0.6667, 0.1221], ["N", 0.3333, 1.0, 0.1221], ["N", 0.1667, 0.1667, 0.1221], ["N", 0.3333, 0.5, 0.1221], ["N", 0.5, 0.8333, 0.1221], ["N", 0.5, 0.3333, 0.1221], ["N", 0.6667, 0.6667, 0.1221], ["N", 0.8333, 1.0, 0.1221], ["N", 0.6667, 0.1667, 0.1221], ["N", 0.8333, 0.5, 0.1221], ["N", 0.0, 0.8333, 0.1221], ["N", 1.0, 0.3333, 0.1221], ["Ga", 0.1667, 0.6667, 0.163], ["Ga", 0.3333, 1.0, 0.163], ["Ga", 0.1667, 0.1667, 0.163], ["Ga", 0.3333, 0.5, 0.163], ["Ga", 0.5, 0.8333, 0.163], ["Ga", 0.5, 0.3333, 0.163], ["Ga", 0.6667, 0.6667, 0.163], ["Ga", 0.8333, 1.0, 0.163], ["Ga", 0.6667, 0.1667, 0.163], ["Ga", 0.8333, 0.5, 0.163], ["Ga", 0.0, 0.8333, 0.163], ["Ga", 1.0, 0.3333, 0.163], ["N", 0.0, 0.5, 0.1764], ["N", 0.1667, 0.8333, 0.1764], ["N", 0.0, 0.0, 0.1764], ["N", 0.1667, 0.3333, 0.1764], ["N", 0.3333, 0.6667, 0.1764], ["N", 0.3333, 0.1667, 0.1764], ["N", 0.5, 0.5, 0.1764], ["N", 0.6667, 0.8333, 0.1764], ["N", 0.5, 0.0, 0.1764], ["N", 0.6667, 0.3333, 0.1764], ["N", 0.8333, 0.6667, 0.1764], ["N", 0.8333, 0.1667, 0.1764], ["Ga", 0.0, 0.5, 0.2174], ["Ga", 0.1667, 0.8333, 0.2174], ["Ga", 0.0, 0.0, 0.2174], ["Ga", 0.1667, 0.3333, 0.2174], ["Ga", 0.3333, 0.6667, 0.2174], ["Ga", 0.3333, 0.1667, 0.2174], ["Ga", 0.5, 0.5, 0.2174], ["Ga", 0.6667, 0.8333, 0.2174], ["Ga", 0.5, 0.0, 0.2174], ["Ga", 0.6667, 0.3333, 0.2174], ["Ga", 0.8333, 0.6667, 0.2174], ["Ga", 0.8333, 0.1667, 0.2174], ["N", 0.1667, 0.6667, 0.2308], ["N", 0.3333, 1.0, 0.2308], ["N", 0.1667, 0.1667, 0.2308], ["N", 0.3333, 0.5, 0.2308], ["N", 0.5, 0.8333, 0.2308], ["N", 0.5, 0.3333, 0.2308], ["N", 0.6667, 0.6667, 0.2308], ["N", 0.8333, 1.0, 0.2308], ["N", 0.6667, 0.1667, 0.2308], ["N", 0.8333, 0.5, 0.2308], ["N", 0.0, 0.8333, 0.2308], ["N", 1.0, 0.3333, 0.2308], ["H", 0.3333, 1.0, 0.2521], ["H", 0.1667, 0.1667, 0.2521], ["H", 0.3333, 0.5, 0.2521], ["H", 0.5, 0.8333, 0.2521], ["H", 0.6667, 0.6667, 0.2521], ["H", 0.6667, 0.1667, 0.2521], ["H", 0.8333, 0.5, 0.2521], ["H", 0.0, 0.8333, 0.2521], ["H", 1.0, 0.3333, 0.2521], ["O", 0.2735, 0.2024, 0.8036], ["O", 0.6308, 0.2581, 0.8431], ["O", 0.0457, 0.5335, 0.7612], ["Si", 0.5897, 0.5098, 0.787], ["Si", 0.1393, 0.8401, 0.7926], ["O", 0.3323, 0.652, 0.9635], ["O", 0.3493, 0.6278, 0.8723], ["O", 0.5185, 0.6937, 0.7197], ["O", 0.2002, 0.7025, 0.9068], ["N", 0.7285, 0.2124, 0.8976], ["Si", 0.9764, 0.8208, 0.948], ["Si", 0.2895, 0.539, 0.6523], ["O", 0.9571, 0.0216, 0.6247], ["O", 0.9512, 0.4419, 0.6174], ["Si", 0.6398, 0.6634, 0.7084], ["Si", 0.3615, 0.2902, 0.7763], ["Si", 0.3536, 0.7555, 0.8878], ["N", 0.4215, 0.4581, 0.7852], ["Si", 0.9696, 0.809, 0.7084], ["O", 0.3076, 0.068, 0.8403], ["O", 0.4503, 0.7952, 0.9175], ["O", 0.6565, 0.6645, 0.6734], ["O", 0.9349, 0.4775, 0.9193], ["O", 0.8266, 0.1661, 0.6222], ["Si", 0.5945, 0.4342, 0.9236], ["Si", 0.6146, 0.2497, 0.8781], ["Si", 0.0852, 0.5389, 0.9038], ["N", 0.7306, 0.9294, 0.77], ["O", 0.2611, 0.8128, 0.8018], ["O", 0.1187, 0.822, 0.6271], ["Si", 0.0781, 0.5941, 0.7284], ["Si", 0.0138, 0.5792, 0.8501], ["Si", 0.5961, 0.2507, 0.7473], ["O", 0.3565, 0.5623, 0.6825], ["Si", 0.8199, 0.0176, 0.6371], ["Si", 0.3241, 0.0083, 0.8699], ["O", 0.965, 0.1941, 0.9671], ["Si", 0.3019, 0.2875, 0.9446], ["O", 0.6719, 0.4395, 0.6723], ["O", 0.0567, 0.4855, 0.8716], ["O", 0.5431, 0.4778, 0.6298], ["Ba", 0.4991, 0.9879, 0.8167], ["O", 0.9159, 0.8801, 0.8724], ["O", 0.8572, 0.3358, 0.6632], ["Si", 0.82, 0.3122, 0.6314], ["O", 0.4081, 0.3104, 0.6752], ["O", 0.5337, 0.7803, 0.8107], ["Si", 0.3931, 0.342, 0.6426], ["N", 0.9891, 0.8306, 0.6742], ["O", 0.5397, 0.9696, 0.9608], ["O", 0.982, 0.7878, 0.9156], ["O", 0.1007, 0.9692, 0.7174], ["O", 0.1862, 0.9748, 0.8887], ["O", 0.7566, 0.3616, 0.738], ["O", 0.8133, 0.4122, 0.7968], ["Si", 0.7167, 0.0454, 0.7493], ["O", 0.6467, 0.6033, 0.9208], ["O", 0.3413, 0.1981, 0.626], ["N", 0.5329, 0.3183, 0.7707], ["Si", 0.0005, 0.4705, 0.6732], ["Si", 0.6855, 0.822, 0.8005], ["O", 0.3373, 0.1898, 0.9635], ["Si", 0.7919, 0.0978, 0.8973], ["N", 0.804, 0.7709, 0.723], ["Si", 0.8412, 0.2986, 0.7211], ["O", 0.0168, 0.6996, 0.7226], ["O", 0.5421, 0.9267, 0.6715], ["N", 0.3923, 0.9054, 0.8719], ["Si", 0.985, 0.7301, 0.6486], ["O", 0.5394, 0.5227, 0.967], ["Si", 0.6866, 0.0276, 0.6896], ["N", 0.9872, 0.4438, 0.7083], ["O", 0.0653, 0.4796, 0.9671], ["N", 0.0715, 0.1199, 0.8437], ["O", 0.2452, 0.6733, 0.7185], ["O", 0.0161, 0.6153, 0.6634], ["O", 0.8051, 0.9026, 0.8243], ["O", 0.7071, 0.9706, 0.9194], ["Si", 0.8069, 0.8304, 0.7571], ["O", 0.274, 0.4733, 0.7378], ["O", 0.8624, 0.1944, 0.7425], ["O", 0.1696, 0.4676, 0.9197], ["Si", 0.0015, 0.1236, 0.9405], ["Si", 0.9074, 0.9904, 0.8506], ["Ba", 0.2707, 0.0013, 0.6733], ["Si", 0.1766, 0.0815, 0.8255], ["N", 0.6726, 0.3651, 0.9482], ["N", 0.7056, 0.6941, 0.7806], ["O", 0.0902, 0.9288, 0.8114], ["O", 0.6018, 0.1032, 0.7562], ["O", 0.5153, 0.2331, 0.7153], ["N", 0.8251, 0.6999, 0.9637], ["Si", 0.7697, 0.3624, 0.9184], ["Si", 0.2057, 0.5055, 0.9526], ["O", 0.6328, 0.7913, 0.9593], ["O", 0.4488, 0.155, 0.8855], ["N", 0.6682, 0.4008, 0.896], ["N", 0.6646, 0.883, 0.6257], ["O", 0.4225, 0.3627, 0.9213], ["Si", 0.575, 0.8782, 0.9388], ["Si", 0.5477, 0.3687, 0.6964], ["O", 0.2453, 0.1858, 0.7518], ["O", 0.1621, 0.1983, 0.9269], ["O", 0.8446, 0.4875, 0.849], ["O", 0.6733, 0.9588, 0.7195], ["Si", 0.7288, 0.4089, 0.8259], ["Ba", 0.2398, 0.3648, 0.8723], ["Si", 0.3444, 0.5924, 0.7162], ["O", 0.8148, 0.0404, 0.6702], ["O", 0.1995, 0.9325, 0.7637], ["Si", 0.9712, 0.5435, 0.7904], ["O", 0.9866, 0.6955, 0.7878], ["O", 0.7228, 0.1838, 0.6988], ["O", 0.6723, 0.2936, 0.6223], ["Ba", 0.3002, 0.5965, 0.7881], ["O", 0.1113, 0.8193, 0.9633], ["O", 0.0592, 0.5451, 0.8185], ["Si", 0.0272, 0.8323, 0.8824], ["Si", 0.6661, 0.6592, 0.9524], ["Si", 0.6868, 0.5673, 0.652], ["O", 0.6416, 0.4839, 0.8178], ["O", 0.4592, 0.959, 0.6239], ["Si", 0.132, 0.0195, 0.7502], ["O", 0.9426, 0.1642, 0.9127], ["O", 0.2897, 0.4032, 0.6358], ["O", 0.2522, 0.3853, 0.9634], ["O", 0.9724, 0.9482, 0.7621], ["N", 0.0579, 0.7338, 0.8613], ["Ba", 0.3283, 0.9678, 0.9326], ["O", 0.5765, 0.497, 0.7163], ["N", 0.9868, 0.9778, 0.9562], ["Si", 0.5085, 0.8582, 0.6393], ["N", 0.8263, 0.6468, 0.6302], ["O", 0.1252, 0.4638, 0.6573], ["O", 0.8097, 0.0492, 0.8665], ["N", 0.3741, 0.6859, 0.6316]]}, "definitions": "The barrier for holes is the channel's valence edge less the insulator's, and that for electrons is the insulator's conduction edge less the channel's. By our own rule, the glass's valence edge passes over one filled level for every 20 anions, which in oxides usually puts it 0.2 to 0.7 eV under the highest, and with nitrogen can put it further. Its conduction edge passes over up to as many empty levels that are spread over fewer than ten atoms.", "run_times": ["r²SCAN and HSE06 on the channel's crystal (4 atoms): 11 s on 16 vCPUs (Intel Xeon).", "melt, quench and vibrations of the glass with PET-MAD, 6 runs (112 atoms): 2,120 to 2,787 s each on 4 vCPUs (AMD EPYC).", "r²SCAN relaxation of the glass in the DFT code, 6 runs (112 atoms): 194 to 450 s each on 16 vCPUs (Intel Xeon).", "levels of the glass in the DFT code, once with HSE06 and twice with dielectric-dependent PBE0, 6 runs (112 atoms): 291 to 710 s each on 16 vCPUs (Intel Xeon).", "melt and quench of the insulator on the channel with PET-MAD, 10 runs (304 atoms): 687 to 2,940 s each on 16 vCPUs (AMD EPYC, Intel Xeon).", "r²SCAN relaxation of the stack in the DFT code, 10 runs (394 atoms): 501 to 1,030 s each on 16 vCPUs (Intel Xeon)."]}